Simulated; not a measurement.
{"formula": "C13H11BrO2S", "space_group": "P-1", "property": "electric field gradients and quadrupole couplings", "method": {"name": "r²SCAN+rVV10", "program": "dft", "known_error": "In our tests on 74 crystals, 83 quadrupole couplings of various elements lay typically 10% from the measured ones, and within 25% four times in five, though small ones can be far off."}, "notes": ["The gradients are for atoms at rest. Vzz is the tensor's principal value of largest size. A coupling is the size of eQVzz/h, for the isotope's tabulated quadrupole moment Q (Stone, IAEA, INDC(NDS)-0833, 2021). A site's number counts its element's sites in the structure's order.", "Our tests had no ²H. Where water or a CH₃, NH₃ or NH₄ group turns, a measured coupling is an average, and can be far smaller.", "The remaining notes are on the crystal's structure and ground state.", "In a crystal of molecules, the gap in r²SCAN+rVV10 was typically 35 to 45% narrower than by G₀W₀ in our tests."], "values": {"sites": {"C1": {"Vzz_1e21_V_per_m2": -3.52, "asymmetry": 0.53}, "C2": {"Vzz_1e21_V_per_m2": 3.18, "asymmetry": 0.13}, "C3": {"Vzz_1e21_V_per_m2": 2.83, "asymmetry": 0.24}, "C4": {"Vzz_1e21_V_per_m2": -2.19, "asymmetry": 0.44}, "C5": {"Vzz_1e21_V_per_m2": 2.53, "asymmetry": 0.21}, "C6": {"Vzz_1e21_V_per_m2": 4.59, "asymmetry": 0.07}, "C7": {"Vzz_1e21_V_per_m2": 2.03, "asymmetry": 0.22}, "C8": {"Vzz_1e21_V_per_m2": 2.89, "asymmetry": 0.08}, "C9": {"Vzz_1e21_V_per_m2": 3.03, "asymmetry": 0.05}, "C10": {"Vzz_1e21_V_per_m2": -3.46, "asymmetry": 0.07}, "C11": {"Vzz_1e21_V_per_m2": 2.32, "asymmetry": 0.23}, "C12": {"Vzz_1e21_V_per_m2": -2.36, "asymmetry": 0.46}, "C13": {"Vzz_1e21_V_per_m2": 2.09, "asymmetry": 0.26}, "H1": {"Vzz_1e21_V_per_m2": 2.84, "asymmetry": 0.05, "isotope": "2H", "quadrupole_coupling_size_MHz": 0.196, "highest_NQR_line_MHz": 0.15}, "H2": {"Vzz_1e21_V_per_m2": 2.75, "asymmetry": 0.08, "isotope": "2H", "quadrupole_coupling_size_MHz": 0.19, "highest_NQR_line_MHz": 0.147}, "H3": {"Vzz_1e21_V_per_m2": 2.78, "asymmetry": 0.09, "isotope": "2H", "quadrupole_coupling_size_MHz": 0.192, "highest_NQR_line_MHz": 0.148}, "H4": {"Vzz_1e21_V_per_m2": 2.88, "asymmetry": 0.06, "isotope": "2H", "quadrupole_coupling_size_MHz": 0.199, "highest_NQR_line_MHz": 0.152}, "H5": {"Vzz_1e21_V_per_m2": 2.83, "asymmetry": 0.06, "isotope": "2H", "quadrupole_coupling_size_MHz": 0.195, "highest_NQR_line_MHz": 0.15}, "H6": {"Vzz_1e21_V_per_m2": 2.67, "asymmetry": 0.08, "isotope": "2H", "quadrupole_coupling_size_MHz": 0.184, "highest_NQR_line_MHz": 0.142}, "H7": {"Vzz_1e21_V_per_m2": 2.87, "asymmetry": 0.05, "isotope": "2H", "quadrupole_coupling_size_MHz": 0.198, "highest_NQR_line_MHz": 0.151}, "H8": {"Vzz_1e21_V_per_m2": 2.86, "asymmetry": 0.05, "isotope": "2H", "quadrupole_coupling_size_MHz": 0.197, "highest_NQR_line_MHz": 0.151}, "H9": {"Vzz_1e21_V_per_m2": 2.64, "asymmetry": 0.07, "isotope": "2H", "quadrupole_coupling_size_MHz": 0.182, "highest_NQR_line_MHz": 0.14}, "H10": {"Vzz_1e21_V_per_m2": 2.87, "asymmetry": 0.09, "isotope": "2H", "quadrupole_coupling_size_MHz": 0.198, "highest_NQR_line_MHz": 0.153}, "H11": {"Vzz_1e21_V_per_m2": 2.86, "asymmetry": 0.04, "isotope": "2H", "quadrupole_coupling_size_MHz": 0.197, "highest_NQR_line_MHz": 0.15}, "O1": {"Vzz_1e21_V_per_m2": 17.3, "asymmetry": 0.68, "isotope": "17O", "quadrupole_coupling_size_MHz": 10.7, "highest_NQR_line_MHz": 2.98}, "O2": {"Vzz_1e21_V_per_m2": 16.1, "asymmetry": 0.22, "isotope": "17O", "quadrupole_coupling_size_MHz": 10.0, "highest_NQR_line_MHz": 2.97}, "S": {"Vzz_1e21_V_per_m2": -18.7, "asymmetry": 0.2, "isotope": "33S", "quadrupole_coupling_size_MHz": 31.3, "highest_NQR_line_MHz": 15.8}, "Br": {"Vzz_1e21_V_per_m2": 73.5, "asymmetry": 0.1, "Vzz_axis": "towards a neighbouring C", "isotope": "79Br", "quadrupole_coupling_size_MHz": 548, "highest_NQR_line_MHz": 275}}}, "structure": {"cell": {"a": 6.518, "b": 9.44, "c": 10.713, "alpha": 69.14, "beta": 76.58, "gamma": 73.04}, "sites": [["C", "2i", 0.0203, 0.3782, 0.394], ["C", "2i", 0.0368, 0.1333, 0.568], ["C", "2i", 0.143, 0.242, 0.4707], ["C", "2i", 0.1876, 0.8369, 0.4144], ["C", "2i", 0.2047, 0.5917, 0.5902], ["C", "2i", 0.2366, 0.7323, 0.8254], ["C", "2i", 0.2617, 0.8824, 0.0892], ["C", "2i", 0.3092, 0.701, 0.4934], ["C", "2i", 0.3101, 0.2818, 0.9458], ["C", "2i", 0.33, 0.8033, -0.0067], ["C", "2i", 0.3748, 0.2034, 0.8503], ["C", "2i", 0.4098, 0.8765, 0.1657], ["C", "2i", 0.4551, 0.2798, 0.024], ["H", "2i", 0.1322, 0.027, 0.6285], ["H", "2i", 0.0891, 0.7525, 0.7843], ["H", "2i", 0.0953, 0.9482, 0.1011], ["H", "2i", 0.1425, 0.3441, 0.961], ["H", "2i", 0.2964, 0.4855, 0.6534], ["H", "2i", 0.2962, 0.6073, 0.8728], ["H", "2i", 0.3181, 0.2164, 0.4557], ["H", "2i", 0.2624, 0.2013, 0.7909], ["H", "2i", 0.36, 0.7786, 0.7451], ["H", "2i", 0.3996, 0.3407, 0.0985], ["H", "2i", 0.4843, 0.6807, 0.479], ["O", "2i", 0.1762, 0.8138, 0.9226], ["O", "2i", 0.4838, 0.0238, 0.6617], ["S", "2i", 0.3188, 0.9803, 0.2879], ["Br", "2i", 0.1635, 0.5294, 0.2632]], "relaxed_in": "r²SCAN+rVV10", "starting_structure": "a measured one from the Crystallography Open Database"}, "ground_state": {"method": "r²SCAN+rVV10", "program": "dft", "energy_above_hull_meV_per_atom": 250, "magnetic_order": "none"}, "notes_on_the_results": {"notes": ["By Löwdin's projections, Br's p orbital along the axis of Vzz holds 1.20 electrons, and the two across it 1.94 each on average. These counts move charge from anions to cations, so they compare only between sites with like neighbours, and to about 0.03 electron. In our tests such counts followed large changes of a gradient, but not always those of about 10%.", "The remaining notes are on the crystal's structure and ground state.", "Its volume ends 6% smaller than in the measured structure from which it began. The calculation leaves out thermal and zero-point expansion."]}, "run_times": {"this_property": ["r²SCAN+rVV10 single point with electric field gradients (56 atoms, 72 k-points): 36 s on 16 vCPUs (Intel Xeon).", "r²SCAN+rVV10 single point (56 atoms, 72 k-points): 19 s on 16 vCPUs (AMD EPYC).", "Together these used 15 vCPU-minutes."]}}